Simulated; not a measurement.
{"formula": "Fe4Rh2Ir3", "space_group": "C2/m", "property": "relaxed structure and formation energy", "method": {"name": "r²SCAN", "program": "dft", "known_error": "On magnetic metals in our tests, it missed measured formation enthalpies by 0.08 eV per atom and volumes by 2% on average. Its competing phases and elements may have used any of our builds. Put on one zero, their energies agreed within 0.13 meV per atom in nine of ten, but about one magnetic run in fifty ended in another state."}, "notes": ["A learned potential took the relaxation's first steps, and DFT finished it. No distortion of lower symmetry was looked for, except any that an order of spins or orbitals brings, so the crystal may be unstable against one.", "The values with spin–orbit coupling rest on a further run, with no atom moved and the spins started along c. All the others leave it out.", "The hull is built from a list of measured and predicted phases of these elements, in the same method. Most of those were relaxed by a learned potential and then loosely by DFT, which in a few left the potential's cell as it was.", "In our tests the cohesive energies of 22 transition metals missed by 0.4 eV per atom on average, and a compound carries its elements' errors in proportion.", "The states at the Fermi level are averaged over about 0.1 eV.", "A label such as Fe1 counts that element's sites, in the structure's order.", "The formation energy is relative to ferromagnetic bcc Fe, fcc Rh and fcc Ir.", "Our list of phases has no other structure of this formula, so none was compared.", "r²SCAN puts the magnetic metals Cr, Fe and Co too low in energy beside many of their compounds, so one that has been made can seem unstable, most of all where that element is among its competing phases. In our tests, the formation energies of CoSb, Co₂P, Zr₂Co, HfCo₂, FeGe, FeSi and Cr₃Si lay about 0.1 to 0.2 eV per atom above measured ones, but those of Pt's alloys with Cr or Fe (CrPt₃, FePt, FePt₃ and Fe₃Pt) lay about as far below.", "r²SCAN can give a metal moments that are too large, or that the real one lacks, and can choose the wrong order."], "structure": {"cell": {"a": 8.142, "b": 3.836, "c": 7.901, "beta": 103.97}, "sites": [["Fe", "4i", 0.0063, 0, 0.3346], ["Fe", "4i", 0.3368, 0, 0.1099], ["Rh", "4i", 0.3286, 0, 0.779], ["Ir", "2a", 0, 0, 0], ["Ir", "4i", 0.3359, 0, 0.4397]], "relaxed_in": "r²SCAN", "before_relaxation": {"source": "a calculated one from the Alexandria database", "space_group": "C2/m", "cell": {"a": 8.321, "b": 3.776, "c": 7.962, "beta": 106.77}, "sites": [["Fe", "4i", 0.0019, 0, 0.3336], ["Fe", "4i", 0.3332, 0, 0.1079], ["Rh", "4i", 0.3327, 0, 0.7799], ["Ir", "2a", 0, 0, 0], ["Ir", "4i", 0.3365, 0, 0.4424]]}}, "values": {"formation_energy_eV_per_atom": -0.12, "energy_above_hull_meV_per_atom": 76, "cohesive_energy_eV_per_atom": 5.78, "band_gap_eV": 0.0, "states_at_fermi_level_per_eV_per_atom": 0.61, "unenhanced_sommerfeld_coefficient_mJ_per_K2_per_mol_of_atoms": 1.44, "density_g_per_cm3": 13.95, "volume_Å3_per_atom": 13.3, "magnetic_order": "antiferromagnetic", "kind_of_order_is_decided_in_this_method": true, "net_moment_μB_per_formula_unit": 0.0, "formation_energy_with_spin_orbit_eV_per_atom": -0.122, "band_gap_with_spin_orbit_eV": 0.0, "states_at_fermi_level_with_spin_orbit_per_eV_per_atom": 0.64, "dimensions_of_bonding": 3, "is_polar": false, "nearest_neighbours_Å": {"Fe–Ir": 2.6, "Fe–Rh": 2.6}, "neighbours": {"Fe1": "6 Ir at 2.61 to 2.72 Å, 3 Rh (2 at 2.62 and 1 at 2.66 Å) and 3 Fe (1 at 2.64 and 2 at 2.75 Å) [cuboctahedron]", "Fe2": "4 Rh (1 at 2.60, 2 at 2.61 and 1 at 2.65 Å), 4 Ir (2 at 2.60, 1 at 2.61 and 1 at 2.67 Å) and 4 Fe (2 at 2.74 and 2 at 2.75 Å) [cuboctahedron]", "Rh": "7 Fe at 2.60 to 2.66 Å and 5 Ir (1 at 2.70, 2 at 2.71 and 2 at 2.74 Å) [cuboctahedron]", "Ir1": "8 Fe (4 at 2.60, 2 at 2.63 and 2 at 2.67 Å) and 4 Rh at 2.74 Å [cuboctahedron]", "Ir2": "6 Fe (2 at 2.61, 2 at 2.62 and 2 at 2.72 Å), 3 Ir (1 at 2.61 and 2 at 2.68 Å) and 3 Rh (1 at 2.70 and 2 at 2.71 Å) [cuboctahedron]"}, "shortest_distances_of_other_pairs_Å": {"Rh–Rh": 3.84}, "lowest_mixture_of_other_formulas": [{"formula": "FeRh", "space_group": "Pm-3m", "share_of_atoms": 0.444, "formation_energy_eV_per_atom": -0.235, "structure_is_from": "the Materials Project"}, {"formula": "FeIr", "space_group": "Pm-3m", "share_of_atoms": 0.407, "formation_energy_eV_per_atom": -0.2, "structure_is_by_analogy": true}, {"formula": "FeIr7", "space_group": "Fm-3m", "share_of_atoms": 0.148, "formation_energy_eV_per_atom": -0.071, "structure_is_from": "Alexandria"}], "energy_above_that_mixture_meV_per_atom": 76}, "run_times": {"relaxation_and_ground_state": ["The learned potential PET-OMat, first guess at the structure, which DFT may not use (9 atoms): 13 s on 4 vCPUs (AMD EPYC).", "r²SCAN single point, 2 runs (9 atoms): 12 s (72 k-points, spin-polarised) and 13 s (384 k-points, light settings) on 4 vCPUs.", "r²SCAN single point, 29 runs (spin-polarised): from 6 s (9 atoms, 384 k-points, light settings) to 57 s (18 atoms, 192 k-points, light settings) on 16 vCPUs, summing to 10 min.", "r²SCAN relaxation, 3 runs (spin-polarised): from 30 s (9 atoms, 320 k-points, 9 steps) to 60 s (18 atoms, 168 k-points, 6 steps) on 16 vCPUs, summing to 2.2 min.", "r²SCAN single point with band energies (18 atoms, 432 k-points, bands at 294 k-points, spin-polarised): 88 s on 16 vCPUs (AMD EPYC).", "r²SCAN single point with density of states (18 atoms, 96 k-points, 768-point k-mesh for the density of states, spin-polarised): 47 s on 16 vCPUs (AMD EPYC).", "r²SCAN+SOC single point with density of states (18 atoms, 96 k-points, 768-point k-mesh for the density of states): 2.6 min on 16 vCPUs (AMD EPYC).", "Together these used 4.7 vCPU-hours."]}}